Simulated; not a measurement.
{"formula": "Al10Si2O19", "space_group": "Pm", "property": "dielectric response", "method": {"name": "r²SCAN perturbation theory, at 0 K", "program": "dft", "known_error": "In our tests against measurements, in r²SCAN, electronic permittivities of main-group and closed-shell compounds were typically 4% too high (65 crystals), and static ones under 20 were 4% off (85, mostly measured at room temperature)."}, "notes": ["The indices and the reflectance, at normal incidence, hold well below the gap and above the vibrations, and the polarisability is by Clausius and Mossotti's relation. A single permittivity is a mean over directions, and the single index and the reflectance follow from the mean electronic permittivity. The principal indices are listed lowest first, and the birefringence is their spread.", "Tensors have x along a and y in the plane of a and b, and a Born tensor is that of the atom at its site's listed position, with a row for each direction of the field. An element's sites are numbered in the structure's order.", "The listed frequencies are harmonic, at Γ and transverse, with each degenerate set given once. Stability away from Γ wasn't calculated.", "The static permittivity is for a cell that keeps its shape, so it leaves out any part from a piezoelectric strain.", "The remaining notes are on the crystal's structure and ground state.", "The gap in r²SCAN is typically 20 to 30% too narrow, by our tests."], "caution": "The crystal's structure or ground state is in some doubt; see the notes after the results.", "values": {"static_permittivity": 6.22, "electronic_permittivity": 2.64, "ionic_permittivity": 3.59, "refractive_index": 1.62, "principal_refractive_indices": [1.605, 1.621, 1.644], "birefringence": 0.039, "reflectance_below_the_gap": 0.056, "electronic_polarisability_Å3_per_formula_unit": 29.2, "static_permittivity_tensor": [[6.01, 0, 0.23], [0, 6.53, 0], [0.23, 0, 6.11]], "electronic_permittivity_tensor": [[2.59, 0, 0.02], [0, 2.7, 0], [0.02, 0, 2.61]], "born_charges_e": [{"site": "Al1", "mean": 2.66, "tensor": [[2.88, 0, -0.38], [0, 2.65, 0], [-0.23, 0, 2.44]]}, {"site": "Al2", "mean": 2.58, "tensor": [[2.44, 0, -0.1], [0, 2.71, 0], [-0.07, 0, 2.59]]}, {"site": "Al3", "mean": 2.56, "tensor": [[2.41, 0, 0.38], [0, 2.66, 0], [0.42, 0, 2.61]]}, {"site": "Al4", "mean": 2.72, "tensor": [[2.73, 0, 0.1], [0, 2.67, 0], [0.01, 0, 2.76]]}, {"site": "Al5", "mean": 2.53, "tensor": [[2.31, 0, 0.35], [0, 2.67, 0], [0.32, 0, 2.62]]}, {"site": "Al6", "mean": 2.62, "tensor": [[2.78, 0, -0.38], [0, 2.65, 0], [-0.27, 0, 2.44]]}, {"site": "Al7", "mean": 2.99, "tensor": [[3.12, 0, 0.11], [0, 3.13, 0], [0.17, 0, 2.72]]}, {"site": "Al8", "mean": 2.92, "tensor": [[2.97, 0, 0.14], [0, 3.16, 0], [0.08, 0, 2.63]]}, {"site": "Al9", "mean": 2.97, "tensor": [[2.15, 0, -0.05], [0, 3.17, 0], [0.13, 0, 3.61]]}, {"site": "Al10", "mean": 2.95, "tensor": [[2.88, 0, 0.04], [0, 3.2, 0], [0.07, 0, 2.78]]}, {"site": "Si1", "mean": 3.32, "tensor": [[3.38, 0, 0.16], [0, 3.61, 0], [0.02, 0, 2.97]]}, {"site": "Si2", "mean": 3.14, "tensor": [[2.84, 0, 0.12], [0, 3.72, 0], [0.03, 0, 2.86]]}, {"site": "O1", "mean": -1.85, "tensor": [[-2.12, 0, 0.55], [0, -1.94, 0], [0.47, 0, -1.49]]}, {"site": "O2", "mean": -1.87, "tensor": [[-2.13, 0, 0.05], [0, -1.91, 0], [-0.03, 0, -1.56]]}, {"site": "O3", "mean": -1.72, "tensor": [[-1.89, 0, 0.7], [0, -1.34, 0], [0.75, 0, -1.94]]}, {"site": "O4", "mean": -1.79, "tensor": [[-2.24, 0, 0.1], [0, -1.79, 0], [0.02, 0, -1.34]]}, {"site": "O5", "mean": -1.84, "tensor": [[-2.12, 0, 0.51], [0, -1.94, 0], [0.49, 0, -1.47]]}, {"site": "O6", "mean": -1.82, "tensor": [[-2.37, 0, -0.4], [0, -1.84, 0], [-0.33, 0, -1.26]]}, {"site": "O7", "mean": -1.82, "tensor": [[-1.44, 0, -0.36], [0, -1.94, 0], [-0.52, 0, -2.06]]}, {"site": "O8", "mean": -1.78, "tensor": [[-1.9, 0, -0.37], [0, -1.32, 0], [-0.39, 0, -2.11]]}, {"site": "O9", "mean": -1.79, "tensor": [[-1.97, 0, -0.21], [0, -1.41, 0], [-0.29, 0, -2.01]]}, {"site": "O10", "mean": -1.84, "tensor": [[-2.01, 0, -0.45], [0, -1.95, 0], [-0.35, 0, -1.56]]}, {"site": "O11", "mean": -1.83, "tensor": [[-1.45, 0, -0.34], [0, -1.93, 0], [-0.51, 0, -2.11]]}, {"site": "O12", "mean": -1.79, "tensor": [[-1.38, 0, -0.31], [0, -1.97, 0], [-0.31, 0, -2.02]]}, {"site": "O13", "mean": -1.74, "tensor": [[-1.69, 0, -0.51], [0, -1.98, 0], [-0.41, 0, -1.55]]}, {"site": "O14", "mean": -1.72, "tensor": [[-1.64, 0, -0.48], [0, -1.98, 0], [-0.38, 0, -1.53]]}, {"site": "O15", "mean": -1.8, "tensor": [[-1.26, 0, -0.29], [0, -2.39, 0], [-0.27, 0, -1.75]]}, {"site": "O16", "mean": -1.76, "tensor": [[-1.38, 0, 0.35], [0, -1.97, 0], [0.4, 0, -1.94]]}, {"site": "O17", "mean": -1.7, "tensor": [[-1.13, 0, 0.21], [0, -2.48, 0], [0.24, 0, -1.49]]}, {"site": "O18", "mean": -1.77, "tensor": [[-1.36, 0, 0.42], [0, -1.99, 0], [0.34, 0, -1.95]]}, {"site": "O19", "mean": -1.75, "tensor": [[-1.39, 0, 0.36], [0, -1.95, 0], [0.41, 0, -1.89]]}], "infrared_active_frequencies_cm-1": [70, 94, 95, 109, 119, 129, 149, 158, 167, 170, 189, 190, 199, 201, 206, 209, 216, 232, 234, 235, 249, 255, 266, 270, 276, 277, 293, 308, 316, 333, 334, 342, 348, 374, 375, 379, 385, 387, 409, 418, 419, 422, 424, 432, 451, 456, 487, 494, 497, 505, 513, 524, 532, 541, 545, 551, 563, 564, 584, 594, 610, 638, 648, 712, 724, 735, 747, 748, 753, 765, 775, 785, 802, 820, 822, 827, 832, 838, 841, 843, 851, 878, 888, 896, 917, 949, 998, 1018, 1034, 1239], "permittivity_that_each_adds": [0.02, 0.02, 0.0, 0.01, 0.0, 0.0, 0.06, 0.07, 0.0, 0.02, 0.01, 0.0, 0.01, 0.0, 0.02, 0.03, 0.04, 0.01, 0.16, 0.02, 0.0, 0.05, 0.01, 0.01, 0.0, 0.04, 0.01, 0.03, 0.0, 0.02, 0.01, 0.1, 0.07, 0.06, 0.01, 0.0, 0.02, 0.03, 0.02, 0.1, 0.0, 0.03, 0.06, 0.01, 0.01, 0.08, 0.24, 0.17, 0.15, 0.09, 0.18, 0.14, 0.04, 0.12, 0.07, 0.01, 0.14, 0.02, 0.09, 0.0, 0.01, 0.02, 0.02, 0.0, 0.08, 0.03, 0.0, 0.04, 0.01, 0.05, 0.02, 0.05, 0.03, 0.02, 0.02, 0.02, 0.03, 0.05, 0.11, 0.03, 0.05, 0.03, 0.01, 0.03, 0.02, 0.01, 0.0, 0.0, 0.01, 0.02], "other_optical_frequencies_cm-1": [], "highest_polar_longitudinal_frequency_cm-1": 1260}, "structure": {"cell": {"a": 7.446, "b": 2.896, "c": 16.071, "beta": 90.77}, "sites": [["Al", "1a", 0, 0, 0], ["Al", "1a", 0.0021, 0, 0.4744], ["Al", "1a", 0.0975, 0, 0.2963], ["Al", "1a", 0.1961, 0, 0.7312], ["Al", "1a", 0.5888, 0, 0.0204], ["Al", "1a", 0.6997, 0, 0.3159], ["Al", "1b", 0.3169, 0.5, 0.8974], ["Al", "1b", 0.3697, 0.5, 0.4115], ["Al", "1b", 0.8456, 0.5, 0.1585], ["Al", "1b", 0.8623, 0.5, 0.6374], ["Si", "1a", 0.4932, 0, 0.5828], ["Si", "1a", 0.693, 0, 0.8464], ["O", "1a", 0.1811, 0, 0.9324], ["O", "1a", 0.2323, 0, 0.4566], ["O", "1a", 0.347, 0, 0.6514], ["O", "1a", 0.4783, 0, 0.858], ["O", "1a", 0.5186, 0, 0.3842], ["O", "1a", 0.6947, 0, 0.6243], ["O", "1a", 0.7127, 0, 0.1102], ["O", "1a", 0.78, 0, 0.9413], ["O", "1a", 0.9135, 0, 0.3719], ["O", "1a", 0.986, 0, 0.6801], ["O", "1a", 0.9796, 0, 0.2033], ["O", "1b", 0.213, 0.5, 0.7909], ["O", "1b", 0.2241, 0.5, 0.3146], ["O", "1b", 0.469, 0.5, 0.9965], ["O", "1b", 0.4888, 0.5, 0.5296], ["O", "1b", 0.6991, 0.5, 0.2562], ["O", "1b", 0.7496, 0.5, 0.8023], ["O", "1b", 0.9376, 0.5, 0.5295], ["O", "1b", 0.9916, 0.5, 0.0575]], "relaxed_in": "r²SCAN", "starting_structure": "a calculated one from the Materials Project"}, "ground_state": {"method": "r²SCAN", "program": "dft", "energy_above_hull_meV_per_atom": 75, "magnetic_order": "none"}, "notes_on_the_results": {"notes": ["Of the 3.59 that the ions add to the mean permittivity, 0.24 comes from the vibration at 487 cm⁻¹ (kinetic energy 56% Al and 42% O). The lowest vibration that adds 0.1 or more is at 234 cm⁻¹ (60% O and 37% Al), and adds 0.16. The polar vibrations' mean frequency, weighted by what each adds and taken over inverse squares, is 373 cm⁻¹. That leaves out those under 149 cm⁻¹, which together add only 0.06.", "The lowest optical vibration's kinetic energy is 50% O and 41% Al, and the highest one's 73% O and 23% Si.", "The remaining notes are on the crystal's structure and ground state.", "Learned potentials relaxed some other structures of this formula and put them higher, and DFT didn't calculate them, so one may still be lower."]}, "run_times": {"this_property": ["r²SCAN DFPT Γ-point phonons, permittivity and Born charges with their ground state (31 atoms, 30 k-points, further k-points of its own for the field's response): 85 s on 16 vCPUs (AMD EPYC)."]}}